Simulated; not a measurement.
{"material": "amorphous Zr₄₉Hf₂₈Ta₂₃ oxide", "nominal_atomic_percent": {"Hf": 8.99, "O": 67.9, "Ta": 7.38, "Zr": 15.73}, "how_its_cells_were_made": "The learned potential PET-MAD-S 1.6 cooled 6 melts of about 100 atoms (starting temperature 4000 to 4400 K) at 87 to 98 K/ps, with its pressure corrected to DFT's, to 45% of their starting temperature, and then to 300 K in a few ps. VASP, in r²SCAN+rVV10 without spin, then relaxed each glass's atoms and volume at 0 K. Springs kept the hot anions from pairing. So fast a quench leaves more disorder than a real glass has, and the composition may really crystallise or unmix.", "cell": "Number 2 of 6. One cell's values scatter about the glass's.", "atoms_in_the_cell": {"Hf": 9, "O": 70, "Ta": 8, "Zr": 16}, "structure": {"method": "A learned potential's quench, last relaxed in r²SCAN+rVV10 by our DFT code.", "cubic_cell_side_angstrom": 10.723, "positions_angstrom": {"Hf": [[4.95, 0.63, 0.08], [4.57, 5.87, 9.9], [6.36, 8.53, 10.47], [4.61, 1.28, 6.29], [7.21, 5.6, 3.96], [6.7, 3.61, 1.25], [2.9, 3.37, 0.41], [0.94, 6.66, 10.56], [9.82, 8.88, 1.32]], "O": [[4.26, 3.14, 5.14], [6.58, 2.06, 10.11], [1.23, 10.61, 5.24], [1.29, 8.5, 0.67], [1.12, 8.37, 4.18], [5.93, 9.71, 3.04], [1.2, 7.3, 8.66], [1.46, 5.27, 3.34], [9.52, 10.53, 0.11], [7.8, 1.5, 8.01], [5.97, 10.4, 6.47], [3.56, 6.68, 2.6], [7.84, 5.26, 1.91], [0.6, 4.76, 7.68], [1.16, 0.85, 0.11], [9.03, 10.65, 2.57], [9.87, 7.81, 10.1], [5.93, 5.2, 8.06], [9.64, 9.24, 6.33], [8.49, 9.9, 8.59], [6.25, 7.24, 3.3], [5.78, 10.13, 9.22], [1.62, 3.16, 9.59], [10.36, 6.69, 1.53], [8.95, 3.86, 7.93], [7.94, 8.08, 0.95], [0.59, 10.42, 2.25], [10.28, 5.11, 10.2], [4.38, 8.33, 4.53], [3.12, 10.28, 10.06], [7.19, 7.06, 9.3], [4.48, 7.76, 9.26], [3.48, 5.32, 8.05], [4.88, 4.15, 0.24], [5.38, 5.55, 5.33], [3.04, 9.31, 2.73], [8.12, 2.22, 1.73], [0.36, 6.49, 5.75], [0.85, 10.14, 8.37], [6.01, 1.49, 4.35], [2.63, 2.14, 6.96], [9.39, 2.22, 10.11], [2.67, 5.49, 10.66], [5.4, 6.98, 0.77], [0.97, 3.11, 1.38], [7.46, 4.51, 10.24], [9.28, 5.39, 4.17], [5.97, 7.95, 6.94], [5.6, 1.78, 1.79], [0.22, 1.93, 7.91], [4.75, 9.37, 0.87], [6.99, 10.57, 0.55], [3.77, 2.01, 9.9], [2.1, 2.11, 4.13], [3.59, 0.11, 7.58], [0.28, 3.62, 5.25], [3.33, 0.99, 1.63], [9.51, 8.3, 3.3], [7.65, 7.22, 5.36], [5.78, 4.33, 3.06], [3.25, 3.6, 2.5], [7.64, 4.9, 6.11], [7.87, 10.13, 4.68], [2.94, 5.24, 5.59], [9.09, 6.68, 7.55], [3.74, 0.27, 4.72], [10.28, 2.23, 3.26], [9.62, 1.02, 5.62], [5.41, 2.85, 7.38], [2.8, 8.3, 6.5]], "Ta": [[8.11, 0.66, 9.84], [10.57, 3.51, 9.01], [1.05, 3.38, 3.3], [4.73, 8.18, 2.4], [2.19, 10.2, 1.05], [7.26, 6.53, 7.22], [4.51, 4.47, 6.61], [2.65, 9.29, 4.76]], "Zr": [[1.91, 6.34, 7.01], [4.2, 1.85, 3.38], [10.12, 9.99, 4.34], [7.15, 0.61, 2.86], [7.07, 3.37, 8.56], [3.86, 5.14, 3.71], [6.38, 8.72, 4.9], [10.31, 8.72, 8.23], [9.76, 4.97, 6.23], [8.21, 0.05, 6.64], [0.88, 1.81, 5.96], [0.01, 6.69, 3.64], [2.08, 1.05, 8.85], [10.19, 1.45, 1.39], [8.53, 6.17, 0.19], [4.55, 9.13, 7.85]]}}, "density": {"method": "The volume that VASP's r²SCAN+rVV10 gave after the learned potential's quench.", "known_error": "It was 4% from the measured density (root mean square) in 45 oxide glasses and dense films.", "g_per_cm3": 7.59}, "thermal_conductivity": {"method": "Calculated by the harmonic theory of Allen and Feldman, in r²SCAN+rVV10 without spin, by our plane-wave PAW DFT code. That relaxed the cell's atoms again at its volume, to 0.003 eV/Å, and found its force constants by perturbation theory, at 500 eV and Γ. They were interpolated to 4×4×4 wavevectors, with the long-ranged forces of the Born charges. A mode's diffusivity sums its couplings to the others by the heat flux, and we gave that sum's delta function a Gaussian's standard deviation of 1.1 meV, which is four spacings of the lower half of the modes. The modes have Bose–Einstein statistics, and the structure is frozen at every temperature. Anharmonicity, the long free paths of sound waves, any electrons' heat and a film's interfaces are left out.", "known_error": "It usually reads low, and it failed its check on films. For about 55 bulk oxide glasses at room temperature, it gave a median 0.8 of the measured value, and 0.65 to 1.1 for eight in ten. About a quarter of those were measured as diffusivities, which we multiplied by our own heat capacities. For 19 oxide and nitride films the median was 0.8 too, but that range was 0.5 to 1.6, and it predicted the changes between one laboratory's films no better than assuming none. In–Zn and In–Ga–Zn oxides read 0.45 to 0.75, and no oxide of Hf or Zr could be checked. Other temperatures are nearly unchecked, and the cold values can be much lower still, as Si₃N₄'s was at 100 K.", "at_300_k_w_per_m_k": 0.922, "along_x_y_and_z_at_300_k_w_per_m_k": [0.903, 0.924, 0.939], "by_temperature_w_per_m_k": {"100 K": 0.426, "150 K": 0.609, "200 K": 0.748, "250 K": 0.849, "300 K": 0.922, "400 K": 1.01, "500 K": 1.06, "600 K": 1.09}}, "dielectric_response": {"method": "Perturbation theory in r²SCAN+rVV10 by our DFT code, on a shifted 2×2×2 mesh, with the ions' part from the harmonic modes at Γ. One soft mode can dominate that part in a cell.", "known_error": "These weren't themselves checked against measurements. In 356 oxide cells both constants were a median 2% above those of a method in VASP, whose static constant erred by about 25% against measured oxides. That one was 1.6 to 1.8 times too high for five of nine films with much La or Zr, and only 0.4 to 0.6 of the four highest measured constants, those of Nb₂O₅, SrTa₂O₆, LaLuO₃ and a bismuth borate.", "electronic_dielectric_constant": 4.81, "static_dielectric_constant": 25.0, "mean_born_charges_e": {"Hf": 5.18, "O": -2.56, "Ta": 6.08, "Zr": 5.25}}, "run_times": ["r²SCAN+rVV10 relaxation, perturbation theory with a field and Allen–Feldman sums in our DFT code (103 atoms): 637 s on 16 vCPUs (AMD EPYC)."]}